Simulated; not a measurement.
{"material": "amorphous Ge₃₄Si₃₁Se₃₅", "family": "infrared chalcogenide glasses", "design": {"base": "Se", "second": "Ge", "second_percent": 34, "third": "Si", "third_percent": 31, "fourth": null, "fourth_percent": 0}, "nominal_atomic_percent": {"Ge": 34.0, "Se": 35.0, "Si": 31.0}, "method": "One cell of this glass, which learned potentials quenched from the melt and DFT then relaxed. One cell's values scatter about the glass's. The melts were cooled under a load, which was chosen to bring six trial glasses near their measured densities. So fast a quench leaves more disorder than a real glass has, and the composition may really crystallise or unmix. The cells were relaxed in r²SCAN+rVV10 at one k-point, without spin, first by VASP and then more tightly by our DFT code, which moved this cell's atoms by up to 0.04 Å. The density, the neighbours, the spectrum and HSE06's levels are our DFT code's, of the cells as it left them. The moduli, the formation energy and any dielectric constant are VASP's, of the cells as VASP had left them. A cell counts as relaxed if no force is over 0.15 eV/Å. A learned potential proposes how the ions follow a strain or a field, and directions in which it slides are pinned. That can leave one cell's modulus a fifth too high. The moduli are Voigt's averages, an upper bound. Neighbours are counted within 0.4 Å of the sum of their covalent radii but not across four-membered rings, and their means are over the atoms. The mean bond length averages each kind of bond's median. The formation energy is from the elements' crystals and molecules, whose runs had their own cutoff and k-meshes, with no correction. The electrons' responses are plain r²SCAN's. The spectrum is our DFT code's, of independent electrons on a 2×2×2 mesh, with the empty bands raised by HSE06's shift. Tauc's line is fitted where α is 100,000 to 400,000 per cm. The index is at 1550 nm, from that spectrum alone. The index leaves out the defects' absorption, below the Tauc gap or under 0.25 eV in r²SCAN. From that cut up to the foot of the range of Tauc's fit, or to 0.2 eV above the cut if that is higher, ε₂ is capped by a curve of Tauc's form, (1 − cut/E)², which is scaled to meet the spectrum there, so that ε₂ falls to zero with no step. That shape is a choice. The cut, and the share of ε₂ that the cap keeps, are the whole glass's. A nearly gapless cell's index can be a fifth from the others'. In plain r²SCAN this cell's gap is 0.32 eV at Γ, but 0.09 eV on the spectrum's mesh, so a gap at Γ overstates its band gap.", "check_against_measurements": {"summary": "Against measurements on chalcogenide films and glasses, this method's mean error, and its root-mean-square error in a change, were: density 3% low and 4% (32 cases, and 1 with no value); Young's modulus 14% low and 20% (32 cases); index 7% high and 11% (18 cases); dielectric constant κ 4% high and 24% (8 cases, and 2 with no value); Tauc gap 22% low and 29% (27 cases). Over amorphous materials of all sorts, they were 1% high and 2% for 50 bond lengths, and 1% high and 13% for 53 coordination numbers. Between like materials the Tauc gap did no better than predicting no change. There were too few cases to judge dielectric constant κ. No formation energy or thermal conductivity was compared. The check didn't have the cap on the spectrum, or our DFT code's relaxation, spectra and levels, so the errors with those are untested.", "properties": {"density": {"bar": "met", "least_change_taken_as_resolved": "10%"}, "Young's modulus": {"bar": "missed, with an error in a change of 20%, against a bar of 13% and 44% for predicting no change", "least_change_taken_as_resolved": "22%"}, "refractive index": {"bar": "missed, with an error in a change of 11%, against a bar of 3.5% and 22% for predicting no change", "least_change_taken_as_resolved": "13%"}, "mean bond length": {"bar": "missed, with an error in a change of 2.7% among films, against a bar of 2% and 22% for predicting no change", "least_change_taken_as_resolved": "4%"}, "mean coordination number": {"bar": "missed, with an error in a change of 13% (15% among films), against a bar of 10% and 69% for predicting no change", "least_change_taken_as_resolved": "17%"}}, "failed": {"Tauc gap, between like materials": "an error in a change of 29%, against a bar of 9% and 24% for predicting no change"}}, "atoms_in_the_cell": {"Ge": 34, "Se": 35, "Si": 31}, "density_g_per_cm3": 4.028, "youngs_modulus_gpa": null, "mean_coordination": 3.3, "mean_bond_length_angstrom": 2.389, "formation_energy_ev_per_atom": -0.087, "refractive_index": 3.203, "tauc_gap_ev": 1.162, "bulk_modulus_gpa": null, "shear_modulus_gpa": null, "hse06_gap_between_levels_at_gamma_ev": 0.476, "failures": ["It gave no response to a field. As VASP had left it, its gap in r²SCAN is under 0.25 eV, which is too narrow for a finite field."], "structure_from_the_learned_potential": {"cubic_cell_side_angstrom": 13.608, "positions_angstrom": {"Ge": [[7.214, 8.628, 11.24], [10.866, 6.697, 1.321], [5.534, 6.258, 0.6], [7.049, 10.357, 0.958], [3.763, 8.853, 2.352], [1.343, 11.535, 4.81], [7.62, 0.465, 1.991], [9.379, 9.747, 0.567], [9.808, 8.657, 2.708], [0.95, 10.576, 7.029], [12.807, 11.023, 3.559], [11.95, 0.755, 1.928], [3.603, 10.605, 4.097], [5.081, 5.365, 10.342], [4.206, 11.026, 11.423], [0.11, 5.9, 5.57], [6.125, 8.272, 1.885], [9.709, 0.313, 0.811], [11.956, 7.589, 5.708], [13.326, 2.105, 3.635], [7.904, 7.229, 3.409], [8.324, 4.791, 2.443], [7.304, 1.337, 5.529], [9.162, 10.738, 4.051], [7.306, 11.844, 2.902], [7.878, 7.66, 5.839], [1.915, 9.744, 0.783], [3.715, 8.634, 11.146], [5.071, 6.914, 8.461], [7.793, 5.387, 0.108], [7.35, 2.595, 3.315], [5.45, 7.156, 11.977], [0.006, 4.762, 3.222], [6.561, 10.806, 12.187]], "Se": [[9.606, 10.895, 7.837], [9.112, 1.311, 8.564], [11.683, 3.515, 10.046], [2.127, 7.78, 12.717], [6.465, 3.29, 6.84], [5.106, 0.729, 4.55], [5.728, 0.141, 0.536], [12.941, 1.174, 5.833], [13.461, 5.602, 12.444], [1.669, 7.722, 5.19], [13.021, 2.038, 0.149], [10.106, 4.306, 6.431], [10.167, 7.125, 8.852], [11.001, 12.229, 4.53], [2.299, 5.075, 2.422], [5.393, 1.614, 10.131], [6.574, 8.78, 8.95], [8.135, 12.499, 11.361], [11.669, 13.547, 10.662], [2.854, 1.024, 6.962], [0.236, 12.332, 8.502], [1.72, 1.03, 10.676], [0.372, 5.218, 7.894], [10.796, 4.305, 2.115], [5.982, 12.458, 8.239], [13.027, 9.557, 11.874], [12.796, 12.036, 1.214], [8.267, 4.669, 9.7], [1.919, 1.176, 3.312], [3.438, 2.997, 13.192], [2.897, 4.481, 10.003], [5.255, 3.375, 2.442], [4.782, 5.745, 4.721], [13.112, 7.445, 1.913], [2.757, 11.71, 13.153]], "Si": [[0.27, 7.511, 11.274], [3.083, 6.859, 3.599], [10.268, 1.762, 10.529], [6.203, 11.087, 6.399], [11.117, 3.248, 13.589], [10.362, 11.916, 11.566], [8.288, 10.034, 6.164], [11.404, 4.811, 11.916], [10.976, 9.263, 8.631], [3.123, 9.985, 7.824], [6.522, 3.538, 10.713], [12.982, 8.829, 7.534], [4.534, 9.49, 6.05], [12.042, 8.687, 3.538], [5.484, 12.12, 4.42], [9.45, 8.5, 12.078], [3.446, 2.487, 10.957], [7.34, 3.224, 12.854], [5.473, 2.373, 0.408], [2.952, 8.001, 8.978], [9.898, 6.602, 6.632], [10.598, 11.788, 0.271], [9.345, 1.97, 12.723], [9.834, 6.322, 12.74], [5.523, 7.324, 6.176], [0.679, 7.293, 8.863], [8.467, 3.401, 7.828], [1.372, 0.294, 5.346], [2.229, 13.41, 8.788], [3.941, 11.794, 9.099], [10.983, 9.776, 10.875]]}}, "structure_relaxed_by_dft": {"cubic_cell_side_angstrom": 13.601, "positions_angstrom": {"Ge": [[7.208, 8.626, 11.186], [10.899, 6.755, 1.262], [5.475, 6.226, 0.584], [7.051, 10.351, 0.928], [3.797, 8.827, 2.394], [1.34, 11.579, 4.819], [7.629, 0.513, 2.007], [9.374, 9.76, 0.527], [9.818, 8.7, 2.707], [0.945, 10.548, 7.007], [12.821, 11.038, 3.577], [11.975, 0.783, 1.931], [3.575, 10.616, 4.088], [5.036, 5.32, 10.358], [4.189, 11.025, 11.417], [0.172, 5.837, 5.584], [6.154, 8.236, 1.856], [9.725, 0.311, 0.83], [11.992, 7.546, 5.669], [13.311, 2.178, 3.628], [7.912, 7.258, 3.381], [8.248, 4.864, 2.425], [7.291, 1.333, 5.499], [9.145, 10.784, 4.052], [7.298, 11.851, 2.868], [7.884, 7.635, 5.815], [1.982, 9.673, 0.807], [3.725, 8.621, 11.141], [5.041, 6.829, 8.436], [7.737, 5.381, 0.08], [7.363, 2.655, 3.322], [5.463, 7.137, 11.958], [0.008, 4.819, 3.234], [6.561, 10.8, 12.147]], "Se": [[9.512, 10.846, 7.896], [9.155, 1.318, 8.558], [11.691, 3.545, 10.074], [2.15, 7.722, 12.723], [6.454, 3.254, 6.863], [5.116, 0.704, 4.492], [5.741, 0.118, 0.541], [12.939, 1.258, 5.837], [13.381, 5.678, 12.52], [1.701, 7.692, 5.195], [13.009, 2.127, 0.168], [10.132, 4.289, 6.467], [10.213, 7.12, 8.842], [11.002, 12.217, 4.572], [2.259, 5.134, 2.345], [5.399, 1.561, 10.154], [6.607, 8.656, 8.871], [8.143, 12.518, 11.358], [11.673, 13.556, 10.658], [2.882, 1.003, 6.978], [0.215, 12.295, 8.486], [1.72, 0.954, 10.705], [0.382, 5.178, 7.916], [10.731, 4.38, 2.15], [5.984, 12.389, 8.252], [13.104, 9.65, 11.786], [12.808, 12.02, 1.22], [8.251, 4.666, 9.723], [1.947, 1.31, 3.366], [3.412, 2.963, 13.196], [2.857, 4.412, 10.001], [5.179, 3.304, 2.485], [4.807, 5.699, 4.693], [13.113, 7.607, 1.824], [2.72, 11.662, 13.176]], "Si": [[0.279, 7.545, 11.28], [3.102, 6.832, 3.602], [10.274, 1.782, 10.54], [6.187, 11.04, 6.395], [11.076, 3.288, 0.012], [10.365, 11.92, 11.564], [8.285, 9.998, 6.141], [11.367, 4.832, 11.937], [10.997, 9.265, 8.603], [3.112, 9.95, 7.822], [6.5, 3.511, 10.729], [12.984, 8.792, 7.508], [4.501, 9.468, 6.035], [12.062, 8.724, 3.535], [5.486, 12.083, 4.414], [9.455, 8.523, 12.032], [3.435, 2.433, 10.968], [7.319, 3.196, 12.877], [5.447, 2.355, 0.436], [2.948, 7.965, 8.979], [9.911, 6.586, 6.617], [10.618, 11.781, 0.282], [9.332, 1.955, 12.734], [9.75, 6.337, 12.713], [5.507, 7.305, 6.145], [0.669, 7.259, 8.869], [8.46, 3.406, 7.846], [1.373, 0.348, 5.359], [2.212, 13.372, 8.786], [3.923, 11.767, 9.089], [11.024, 9.791, 10.844]]}}, "structure_as_vasp_had_left_it": {"cubic_cell_side_angstrom": 13.61, "positions_angstrom": {"Ge": [[7.206, 8.621, 11.198], [10.907, 6.75, 1.269], [5.501, 6.23, 0.59], [7.052, 10.358, 0.933], [3.789, 8.835, 2.394], [1.339, 11.587, 4.824], [7.627, 0.517, 2.0], [9.378, 9.762, 0.528], [9.825, 8.706, 2.712], [0.946, 10.556, 7.016], [12.83, 11.043, 3.579], [11.982, 0.784, 1.924], [3.576, 10.625, 4.092], [5.034, 5.319, 10.36], [4.191, 11.038, 11.423], [0.168, 5.836, 5.6], [6.155, 8.244, 1.874], [9.725, 0.311, 0.822], [12.0, 7.553, 5.679], [13.319, 2.173, 3.624], [7.922, 7.262, 3.391], [8.263, 4.865, 2.43], [7.296, 1.334, 5.505], [9.156, 10.798, 4.058], [7.306, 11.865, 2.874], [7.886, 7.645, 5.825], [1.965, 9.696, 0.813], [3.718, 8.634, 11.149], [5.038, 6.833, 8.44], [7.761, 5.38, 0.078], [7.369, 2.657, 3.324], [5.448, 7.136, 11.967], [0.002, 4.818, 3.246], [6.563, 10.802, 12.156]], "Se": [[9.511, 10.854, 7.908], [9.164, 1.32, 8.552], [11.701, 3.538, 10.069], [2.14, 7.737, 12.734], [6.46, 3.264, 6.865], [5.115, 0.71, 4.493], [5.729, 0.122, 0.54], [12.945, 1.265, 5.841], [13.401, 5.67, 12.514], [1.704, 7.692, 5.212], [13.022, 2.117, 0.152], [10.141, 4.297, 6.47], [10.222, 7.126, 8.851], [11.015, 12.228, 4.582], [2.259, 5.123, 2.367], [5.416, 1.56, 10.158], [6.602, 8.667, 8.88], [8.146, 12.524, 11.369], [11.673, 13.557, 10.655], [2.879, 1.017, 6.986], [0.219, 12.308, 8.498], [1.737, 0.944, 10.718], [0.37, 5.189, 7.939], [10.751, 4.359, 2.141], [5.988, 12.399, 8.254], [13.095, 9.65, 11.806], [12.814, 12.022, 1.215], [8.261, 4.668, 9.727], [1.95, 1.302, 3.37], [3.427, 2.992, 13.188], [2.863, 4.395, 9.973], [5.182, 3.312, 2.478], [4.812, 5.711, 4.69], [13.131, 7.592, 1.841], [2.714, 11.677, 13.18]], "Si": [[0.273, 7.552, 11.288], [3.096, 6.838, 3.61], [10.279, 1.779, 10.538], [6.19, 11.052, 6.396], [11.09, 3.283, 13.606], [10.368, 11.924, 11.574], [8.29, 10.012, 6.146], [11.384, 4.829, 11.933], [11.001, 9.274, 8.612], [3.116, 9.956, 7.828], [6.51, 3.514, 10.734], [12.989, 8.804, 7.52], [4.506, 9.477, 6.043], [12.073, 8.725, 3.537], [5.486, 12.097, 4.418], [9.458, 8.521, 12.038], [3.447, 2.432, 10.965], [7.329, 3.194, 12.88], [5.453, 2.36, 0.428], [2.942, 7.974, 8.985], [9.916, 6.592, 6.626], [10.626, 11.786, 0.282], [9.34, 1.955, 12.73], [9.775, 6.339, 12.715], [5.505, 7.314, 6.148], [0.664, 7.274, 8.881], [8.467, 3.41, 7.847], [1.373, 0.351, 5.367], [2.22, 13.38, 8.791], [3.928, 11.775, 9.09], [11.02, 9.796, 10.852]]}}, "notes_on_the_results": {"why_null": "Values of youngs_modulus_gpa, bulk_modulus_gpa and shear_modulus_gpa that aren't known to be sound are left out."}, "run_times": ["melt and quench on a learned NEP in LAMMPS, and an anneal on PET-MAD-S 1.6, 6 runs (100 atoms): 1,178 to 2,562 s each on 4 vCPUs (AMD EPYC, Intel Xeon).", "r²SCAN+rVV10 relaxation in our DFT code, 6 runs (100 atoms): 52 to 296 s each on 8 vCPUs (AMD EPYC, Intel Xeon).", "r²SCAN optical spectrum and HSE06 levels in our DFT code, 6 runs (100 atoms): 85 to 244 s each on 16 vCPUs (AMD EPYC)."]}